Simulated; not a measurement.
{"formula": "Ca3Ti2O7", "space_group": "Cmc2_1", "property": "point defect", "of": {"defect": "N on O's site", "site": ["O", "8b", 0.0843, 0.0388, 0.2446]}, "method": {"name": "HSE06 supercell at one k-point, with the atoms held where r²SCAN left them after a search in PBEsol, and corrected for its size", "program": "VASP 6.6.1, with our DFT code for the band gap and the permittivities, and pydefect 0.10.1 for the correction", "known_error": "Only two deep acceptors' levels were checked, which were 0.06 and 0.13 eV deeper than measured."}, "notes": ["In such a compound of Ti, HSE06's gap may be too wide as well as too narrow, and the levels' depths err with it.", "The remaining notes are on the crystal's structure and ground state.", "The gap in r²SCAN is typically 20 to 30% too narrow, by our tests."], "caution": "Some of these results are doubtful; see the notes after them.", "values": {"host_band_gap_eV": 4.06, "stable_charges": [3, -1], "further_charges_may_be_stable": true, "transition_levels": [{"charges": "+3/-1", "above_valence_band_eV": 2.03, "below_conduction_band_eV": 2.03}]}, "structure": {"cell": {"a": 19.385, "b": 5.406, "c": 5.451}, "sites": [["Ca", "4a", 0, 0.2462, 0], ["Ca", "8b", 0.1876, 0.2415, 0.0761], ["Ti", "8b", 0.0996, 0.2499, 0.5438], ["O", "4a", 0, 0.3215, 0.5516], ["O", "8b", 0.0843, 0.0388, 0.2446], ["O", "8b", 0.1121, 0.4601, 0.824], ["O", "8b", 0.1976, 0.1861, 0.5164]], "relaxed_in": "r²SCAN", "starting_structure": "a calculated one from the Materials Project"}, "ground_state": {"method": "r²SCAN", "program": "our DFT code", "energy_above_hull_meV_per_atom": 11, "magnetic_order": "none"}, "notes_on_the_results": {"notes": ["Charges from +3 to −1 were calculated, in a supercell of 96 atoms whose images lie 10.9 Å apart. There, at one mean-value k-point, away from Γ, VASP relaxed 17 defect structures with PBEsol, and then, with r²SCAN, the best at each charge that the defect held. A relaxation stops, often at its first step in the second functional, once it is predicted to gain under 4 meV more in the first or 8 meV in the second, and that gain is counted. One that runs out of steps may have up to 50 meV left. The size correction (after Kumagai and Oba) uses a static permittivity of 25 to 100 by axis. Of three sites it is on the one that is lowest at a charge of −1, by 0.23 and 0.30 eV in PBEsol. Its other charges were started only there, and on another site its levels may differ. Of the four sites that O has, only three were calculated.", "VASP then ran HSE06 on five of the defect's structures and on the perfect cell, with the atoms held. Those are the states that were stable in r²SCAN or might become so, and the hybrid hasn't tested any other charge. The valence-band top is the perfect cell's highest level, moved by r²SCAN's step from its k-point to the true top, and the gap of 4.1 eV is HSE06's by our DFT code.", "As the Fermi level rises through the gap, the defect's charge goes from +3 to −1. (+3/−1) lies 2.03 eV above the valence-band top and 2.03 eV below the conduction-band bottom. It takes more than one electron at once (negative U), and there the charge +2 lies 0.24 eV higher, +1 lies 0.31 eV higher and 0 lies 0.35 eV higher.", "Counting from the valence-band top, the study from r²SCAN's energies, in the same gap, has (+3/−1) at 1.88 eV.", "At a charge of −1, it has 2 Ti at 1.88 Å and 2 Ca at 2.45 to 2.50 Å, where O had 2 Ti at 1.93 to 2.01 Å and 2 Ca at 2.39 to 2.46 Å. At a charge of +3, it has 2 O at 1.43 to 1.47 Å, 1 Ti at 1.96 Å and 1 Ca at 2.34 Å, where O had 2 Ti at 1.93 to 2.01 Å and 2 Ca at 2.39 to 2.46 Å (of which 1 Ca is now 3.12 Å away and 1 Ti is now 3.64 Å away), and lies 1.6 Å off the site.", "No charge more positive than +3 was calculated, though it may reach one, so a level may be missing. Only the nearest neighbours are listed, so longer bonds may be left out."]}, "run_times": {"this_property": ["Our DFT code, r²SCAN single point (24 atoms, 36 k-points): 16 s on 4 vCPUs (AMD EPYC).", "Our DFT code, HSE06 single point with band energies (24 atoms, 36 k-points, bands at 3 k-points): 1.9 min on 16 vCPUs (AMD EPYC).", "Our DFT code, r²SCAN single point with band energies (24 atoms, 72 k-points, bands at 4 k-points): 28 s on 4 vCPUs (AMD EPYC).", "Our DFT code, r²SCAN DFPT Γ-point phonons, permittivity and Born charges with their ground state (24 atoms, 75 k-points, further k-points of its own for the field's response): 2.0 min on 16 vCPUs (AMD EPYC).", "pydefect, finite-size charge corrections, 22 runs: 2 to 4 s each on 4 vCPUs, summing to 62 s.", "Its runs, timed or not, include those on the perfect crystal, and the semilocal search for the defect's structures."]}}